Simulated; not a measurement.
{"formula": "Nd3Au3Bi4", "space_group": "I-43d", "property": "effective masses", "method": {"name": "r²SCAN+rVV10 without spin–orbit coupling or phonons, as the bare bands' conductivity masses, averaged over each edge's carriers at 300 K", "program": "Our DFT code and BoltzTraP2 26.3.1", "known_error": "We have no test with 4f electrons in the core, and in our tests on two lead chalcogenides, of whose gaps spin–orbit coupling takes much, masses without it were about four times the measured ones or more."}, "notes": ["The distance to the next band is the least at one k-point, among the states within 0.1 eV of the edge.", "Spin–orbit coupling on its heavy atoms can change the masses markedly.", "Real 4f levels, which are left out, can lie within the gap, and then take the place of a band edge.", "Spin–orbit coupling splits a degenerate valence top, and in our tests on nine cubic crystals made the holes' density-of-states mass 1.8 times lighter.", "Coordinates of k are in the reciprocal axes of the conventional cell.", "The remaining notes are on the crystal's structure and ground state.", "Nd is calculated as trivalent, with its 4f electrons held in the core, so their moment and levels are left out. Its PAW file is pslibrary's, regenerated with an added f projector that was set by agreement with VASP.", "Without spin–orbit coupling, the gap in r²SCAN+rVV10 of a compound of Pb, Bi or Po can be far wider than the real one, as it is in PbTe and Bi₂Te₃."], "caution": "Some of these results are doubtful; see the notes after them.", "structure": {"cell": {"a": 10.212}, "sites": [["Nd", "12a", 0.375, 0, 0.25], ["Au", "12b", 0.875, 0, 0.25], ["Bi", "16c", 0.0887, 0.0887, 0.0887]], "relaxed_in": "r²SCAN+rVV10", "starting_structure": "a calculated one from the Materials Project"}, "values": {"electron_mass_mₑ": 0.2, "electron_density_of_states_mass_mₑ": 0.63, "effective_density_of_conduction_states_at_300_K_per_cm3": 1.3e+19, "conduction_bottom_at": "near k = (0.58, 0, 0)", "distance_to_the_next_conduction_band_eV": 0.0, "hole_mass_mₑ": 1.2, "hole_density_of_states_mass_mₑ": 7.2, "effective_density_of_valence_states_at_300_K_per_cm3": 4.9e+20, "valence_top_at": "near k = (0.4, 0, 0)", "distance_to_the_next_valence_band_eV": 0.0}, "ground_state": {"method": "r²SCAN+rVV10", "program": "our DFT code", "energy_above_hull_meV_per_atom": 0, "magnetic_order_without_4f_moments": "none"}, "notes_on_the_results": {"notes": ["Two bands meet at the valence top, to within 5 meV.", "Spin–orbit coupling, which is left out, may take much of so narrow a gap or invert it, which would make these masses false.", "The remaining notes are on the crystal's structure and ground state.", "A further run in VASP shows that spin–orbit coupling may open, close or invert a gap in the ground state."]}, "run_times": {"this_property": ["Our DFT code, r²SCAN+rVV10 single point with band energies, 6 runs (20 atoms, 4×4×4 k-mesh): from 15 s (bands at 10 k-points) to 2.2 min (bands at 320 k-points) on 16 vCPUs (AMD EPYC), summing to 8.6 min.", "Our DFT code, r²SCAN+rVV10 single point with band energies (20 atoms, 4×4×4 k-mesh, bands at 2 k-points): 31 s on 4 vCPUs (AMD EPYC).", "BoltzTraP2, band interpolation and Boltzmann transport (20 atoms, 7 bands, 502 irreducible k-points): 10 s on 4 vCPUs (AMD EPYC).", "Together these used 2.3 vCPU-hours."]}}